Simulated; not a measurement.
{"formula": "W2N", "space_group": "P6_3/mmc", "property": "plasma frequency and Fermi velocity", "method": {"name": "r²SCAN", "program": "The DFT code and BoltzTraP2 26.3.1", "known_error": "In our tests on 28 metals, its plasma frequencies missed the measured ones by 13% in the median and were mostly too high, most of all in the magnets Fe and FeSn, at 1.7 and 2.6 times the measured."}, "caution": "Some of these results are doubtful; see the notes after them.", "values": {"plasma_frequency_eV": null, "rms_fermi_velocity_1e5_m_per_s": null, "resistivity_times_mean_free_path_1e-16_ohm_m2": null}, "structure": {"cell": {"a": 2.85, "c": 10.33}, "sites": [["W", "4f", "1/3", "2/3", 0.6118], ["N", "2c", "1/3", "2/3", 0.25]], "relaxed_in": "r²SCAN", "starting_structure": "a calculated one from the Alexandria database"}, "ground_state": {"method": "r²SCAN", "program": "dft", "energy_above_hull_meV_per_atom": 72, "magnetic_order": "none"}, "notes_on_the_results": {"notes": ["The sums over the Fermi surface are at 300 K, without spin–orbit coupling. The plasma frequency is Drude's, unscreened. All electrons are taken to have one mean free path λ, which isn't calculated. Correlations that make electrons heavier are left out. The figures below failed a check, so they are only a guide, and aren't given as values.", "The plasma frequency is 5.47 eV in the ab plane and 5.19 along c, with a root mean square of 5.38. The root-mean-square velocity is 4.98 × 10⁵ m/s.", "The resistivity times λ is 8.74 × 10⁻¹⁶ Ω m² in the ab plane and 9.57 along c, with a harmonic mean of 9.00.", "The figures for the poorest direction aren't settled, since a plasma frequency differs by 0.80 eV between the two densest k-meshes that were used.", "These figures fail our check of the slopes at some points, where the interpolated ones are about 7% too shallow."]}, "run_times": {"this_property": ["r²SCAN single point with band energies, 7 runs (6 atoms, 784 k-points): from 8 s to 13 s (both of those: bands at 320 k-points) on 4 vCPUs (AMD EPYC), summing to 71 s.", "r²SCAN single point with band energies, 9 runs (6 atoms, 784 k-points): from 6 s (bands at 510 k-points) to 12 s (bands at 1,913 k-points) on 16 vCPUs (AMD EPYC), summing to 87 s.", "BoltzTraP2, band interpolation and Boltzmann transport, 4 runs (6 atoms, 7 bands): from 10 s (90 irreducible k-points) to 22 s (1,344 irreducible k-points) on 4 vCPUs (AMD EPYC), summing to 52 s.", "BoltzTraP2, band interpolation and Boltzmann transport, 2 runs (6 atoms, 7 bands): 88 s (3,740 irreducible k-points) and 9.3 min (9,568 irreducible k-points) on 32 vCPUs (AMD EPYC).", "Together these used 6.3 vCPU-hours."]}}